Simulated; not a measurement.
{"material": "amorphous SiO₂/largely crystalline HfO₂ with an oxide layer of 50% B and 50% Sc, at 10.9×10¹⁴ cations/cm²", "family": "thinner and thicker dipole layers between amorphous silica and largely crystalline hafnia", "design": {"dopant": "Sc", "codopant": "B", "share": 50, "cations": 12}, "added_cations_1e14_per_cm2": {"B": 5.44, "Sc": 5.44}, "method": "Learned potentials made this structure. NEP89 quenched the two films, and PET-MAD relaxed them, and then, with every mass set to 25 u, melted the middle of the stack at 5000 K, held it at 3200 K for 4.5 ps, cooled it to 1400 K in 9 ps and then to 100 K, and relaxed it. r²SCAN at 500 eV (PAW, Γ point, dipole correction) then relaxed it for up to 12 steps, towards 0.12 eV/Å. Atoms tagged 0 stayed where the potentials put them, and those tagged 2 moved as one body. The undoped stacks' and crystalline oxides' values were calculated beforehand in the DFT code, with the same PAW files. A threshold shift is the vacuum step of a blank, which is the same stack with a layer of HfO₂, less this stack's. The blank's layer has as many cations as this one. What HSE06 adds to the blank is taken from a blank with eight. No cell was tested for whether bonds still join the silica to the hafnia.", "check_against_measurements": "At this dose the method failed its check. With La, Al and Y, mean shifts from the blank were 0.37 V off, where predicting no shift gives 0.29, though the three came out in the measured order. From the stack with no layer, which wasn't the check's zero, they were 0.20 V off. The measured values were interpolated or scaled from other doses, and the other elements and quantities are unchecked at this one. No measured shift was compared for B. Measured with Sc alone, in other stacks: −0.05 V for a whole film of its oxide, with fixed charge taken out (Adachi et al., ECS Transactions 11(4), 157, 2007).", "limits": "There is no silicon channel, gate metal or fixed charge, and the layer was put at the interface by hand. The potentials have no explicit long-range electrostatics. PET-MAD's energies favour large dipoles more than r²SCAN's do, so it probably exaggerates differences between layers. The slab's free faces can set its gap. The melt's height is fixed by an assumed volume for each oxide, which the added thickness mostly repeats.", "note": "This is one small glass. Its step scatters from glass to glass by 0.6 to 1.2 V, depending on the layer, so only the mean of many is a prediction. A state's shares are as the DFT code divides it among the atoms, and another division would give other shares.", "zero_of_the_shifts": "The blank only adds HfO₂ to HfO₂, which should shift nothing, yet its vacuum step lies 0.41 ± 0.05 V from that of the stack with no layer, for an unknown cause. So the zero of these shifts is unsure by about that much, and those from the blank were mostly more negative than the measured ones. This layer's mean shift is negative from the blank and positive from the stack with no layer, so the calculation doesn't show which way it moves a threshold.", "threshold_shift_of_all_cells_V": {"mean": -0.246, "standard_error": 0.081, "cells": 127, "mean_from_the_stack_with_no_layer": 0.161}, "r2SCAN": {"vacuum_step_hafnia_less_silica_eV": -0.962, "slab_gap_eV": 4.466, "highest_filled_state_shares": {"O": 0.95, "Si": 0.0, "Hf": 0.05, "Sc": 0.0, "B": 0.0}, "lowest_empty_state_shares": {"O": 0.26, "Si": 0.0, "Hf": 0.13, "Sc": 0.59, "B": 0.02}, "threshold_shift_V": -1.02, "largest_force_left_eV_per_angstrom": 0.439, "dopants": {"B": {"effective_coordination_number": 2.98, "oxygen_bond_angstrom": 1.377, "share_of_its_oxygens_on_Si": 0.33, "share_of_its_oxygens_on_Hf": 0.33}, "Sc": {"effective_coordination_number": 5.15, "oxygen_bond_angstrom": 2.117, "share_of_its_oxygens_on_Si": 0.12, "share_of_its_oxygens_on_Hf": 0.77}}, "Si_O_Si_bridges": 44, "oxygens_on_one_Si": 8, "O_O_bonds": 0}, "structure_from_the_learned_potentials": {"cell_angstrom": [10.5, 10.5, 30.0], "elements": "O O O O Si O Si O O O O O Si O O Si Si Si O Si Si O O O Si O Si O O Si O O O Si O O O O O Si Si O O Si O O O O O Si Si O O O O O O Si Si O Si O O O Si Si O O Si O O Si O O Hf Hf O O O O O O O O O Hf Hf O Hf O Hf Hf Hf Hf O O Hf O Hf O O O O O O O O Hf Hf O Hf Hf Hf O O O Hf O O O O O O Hf O Hf O O O O O O Hf Hf O O O Hf O O O O Hf Hf Sc O O B O Sc O O O B O O Sc O O O O Sc O O O Sc O O O Sc B B B B", "tags": "101100001101111010111001000011101101111100010001011101000000111001010010112112121122211212111222212212111212222211222221211211111212212111122212111111111111111111111111111111", "positions_angstrom": [[3.089, 7.558, 10.777], [8.443, 6.073, 7.984], [6.239, 4.855, 12.547], [4.633, 9.561, 11.374], [9.724, 2.888, 8.465], [2.887, 0.908, 8.169], [4.263, 3.494, 7.137], [10.034, 6.24, 5.974], [0.651, 9.768, 10.162], [1.471, 3.53, 12.698], [4.219, 4.968, 6.47], [9.697, 6.591, 10.461], [3.338, 1.824, 9.435], [4.85, 5.661, 10.47], [0.943, 6.028, 12.41], [7.697, 0.242, 5.995], [1.013, 3.178, 14.237], [8.454, 5.959, 6.35], [8.65, 0.656, 13.353], [2.048, 4.9, 12.024], [4.942, 5.677, 12.096], [3.634, 6.554, 8.332], [2.22, 6.694, 6.168], [9.772, 1.754, 9.737], [1.938, 1.7, 7.083], [7.77, 4.581, 5.76], [6.352, 8.117, 6.254], [4.83, 7.526, 6.11], [7.74, 4.866, 10.303], [5.616, 0.207, 10.885], [7.949, 2.945, 12.167], [3.028, 2.708, 6.381], [8.898, 8.774, 9.129], [8.955, 5.541, 9.437], [8.655, 2.882, 7.278], [10.038, 3.704, 14.629], [5.022, 7.229, 12.573], [3.537, 5.092, 12.69], [4.672, 1.309, 10.176], [7.449, 1.664, 13.014], [7.491, 9.409, 8.638], [9.236, 10.458, 5.551], [0.541, 7.594, 8.069], [0.51, 0.92, 10.509], [6.641, 9.567, 5.522], [3.904, 3.24, 8.73], [10.012, 4.357, 9.1], [6.704, 10.017, 9.913], [6.643, 8.289, 7.837], [3.426, 6.208, 9.898], [7.688, 4.508, 11.901], [0.152, 0.824, 12.093], [7.672, 0.173, 7.629], [9.693, 7.889, 12.853], [0.144, 10.117, 7.836], [0.609, 8.67, 5.667], [5.844, 3.1, 6.966], [0.024, 8.908, 8.917], [0.727, 7.261, 6.468], [7.322, 1.73, 5.442], [9.925, 6.485, 12.098], [1.975, 1.707, 10.371], [2.305, 5.095, 10.4], [1.306, 0.767, 5.911], [0.179, 10.134, 6.206], [3.907, 8.299, 11.994], [0.671, 2.4, 7.884], [10.163, 7.785, 15.229], [3.73, 6.478, 6.735], [7.495, 7.1, 5.708], [6.32, 0.891, 12.168], [7.357, 3.101, 6.349], [10.306, 8.909, 20.814], [10.353, 1.817, 20.842], [7.476, 7.172, 24.129], [1.457, 3.736, 20.573], [10.375, 5.563, 20.827], [8.624, 1.922, 24.557], [6.192, 3.09, 16.521], [8.95, 3.673, 22.744], [2.452, 5.486, 20.669], [8.004, 7.052, 18.702], [3.374, 5.418, 24.555], [0.976, 3.669, 22.551], [0.937, 8.921, 24.51], [1.189, 0.096, 20.422], [9.286, 1.99, 19.074], [8.625, 8.92, 24.557], [6.531, 3.627, 20.401], [6.224, 3.674, 22.545], [3.868, 8.936, 19.374], [3.745, 1.846, 19.058], [1.31, 7.207, 20.431], [7.476, 3.672, 24.131], [3.38, 8.925, 24.554], [6.183, 8.923, 24.498], [4.816, 8.924, 23.024], [10.421, 9.806, 13.991], [10.067, 8.922, 23.035], [3.379, 1.922, 24.553], [2.62, 10.478, 18.957], [3.695, 3.672, 22.736], [7.238, 5.236, 16.219], [9.994, 5.322, 17.11], [1.252, 1.677, 14.76], [3.7, 7.172, 22.744], [10.372, 0.08, 18.767], [4.815, 1.924, 23.024], [7.479, 0.17, 24.131], [0.935, 1.923, 24.512], [10.067, 1.923, 23.036], [2.229, 3.67, 24.134], [6.431, 0.265, 20.413], [2.39, 1.899, 20.574], [8.948, 7.175, 22.739], [6.179, 5.423, 24.501], [2.229, 7.172, 24.135], [6.226, 7.17, 22.543], [0.978, 7.175, 22.55], [5.117, 5.45, 20.77], [3.699, 0.175, 22.737], [2.733, 3.783, 18.895], [7.669, 5.323, 20.555], [2.234, 0.171, 24.136], [5.325, 7.347, 18.836], [9.174, 5.415, 19.148], [5.113, 0.178, 18.875], [7.837, 0.477, 18.501], [5.139, 3.478, 19.022], [0.931, 5.426, 24.503], [8.14, 3.694, 18.597], [8.621, 5.425, 24.554], [4.813, 5.421, 23.026], [4.004, 5.449, 19.068], [6.183, 1.925, 24.498], [2.391, 8.894, 20.843], [6.819, 0.759, 16.311], [3.238, 8.275, 15.162], [5.09, 1.842, 20.917], [8.952, 0.172, 22.745], [0.978, 0.171, 22.555], [6.227, 0.171, 22.544], [9.003, 8.929, 19.029], [10.063, 5.425, 23.03], [1.161, 0.659, 16.454], [0.144, 3.697, 19.094], [2.327, 6.511, 15.014], [10.088, 8.462, 14.061], [0.043, 7.427, 18.705], [8.928, 3.938, 16.219], [2.145, 5.512, 17.072], [3.065, 8.784, 13.272], [5.146, 5.262, 17.19], [7.352, 10.453, 17.29], [7.677, 1.933, 20.503], [6.847, 2.214, 14.437], [1.352, 3.564, 17.378], [8.835, 5.399, 12.608], [4.954, 8.06, 16.022], [7.591, 9.11, 17.214], [2.048, 4.082, 15.254], [6.594, 7.126, 20.462], [2.804, 7.237, 18.929], [10.09, 2.251, 17.076], [7.62, 9.045, 20.411], [6.367, 7.187, 17.091], [2.471, 1.876, 17.298], [5.111, 8.996, 20.93], [1.926, 9.172, 16.315], [0.643, 7.077, 16.765], [2.273, 5.359, 15.718], [6.593, 2.005, 15.766], [6.146, 4.505, 16.626], [9.936, 0.26, 13.103]]}, "structure_after_r2SCAN": {"cell_angstrom": [10.5, 10.5, 30.0], "elements": "O O O O Si O Si O O O O O Si O O Si Si Si O Si Si O O O Si O Si O O Si O O O Si O O O O O Si Si O O Si O O O O O Si Si O O O O O O Si Si O Si O O O Si Si O O Si O O Si O O Hf Hf O O O O O O O O O Hf Hf O Hf O Hf Hf Hf Hf O O Hf O Hf O O O O O O O O Hf Hf O Hf Hf Hf O O O Hf O O O O O O Hf O Hf O O O O O O Hf Hf O O O Hf O O O O Hf Hf Sc O O B O Sc O O O B O O Sc O O O O Sc O O O Sc O O O Sc B B B B", "tags": "101100001101111010111001000011101101111100010001011101000000111001010010112112121122211212111222212212111212222211222221211211111212212111122212111111111111111111111111111111", "positions_angstrom": [[3.015, 7.744, 10.635], [8.443, 6.073, 7.984], [6.152, 5.032, 12.547], [4.867, 9.48, 11.481], [9.724, 2.888, 8.465], [2.887, 0.908, 8.169], [4.263, 3.494, 7.137], [10.034, 6.24, 5.974], [0.682, 9.759, 10.135], [1.214, 3.507, 12.334], [4.219, 4.968, 6.47], [9.752, 6.627, 10.394], [3.342, 1.814, 9.434], [4.758, 5.823, 10.53], [0.886, 6.052, 12.384], [7.697, 0.242, 5.995], [0.741, 3.205, 13.88], [8.454, 5.959, 6.35], [8.701, 0.907, 13.3], [1.92, 4.899, 11.884], [4.754, 5.713, 12.147], [3.634, 6.554, 8.332], [2.22, 6.694, 6.168], [9.774, 1.749, 9.732], [1.938, 1.7, 7.083], [7.77, 4.581, 5.76], [6.352, 8.117, 6.254], [4.83, 7.526, 6.11], [7.688, 5.027, 10.269], [5.676, 0.23, 10.914], [7.899, 3.158, 12.053], [3.028, 2.708, 6.381], [8.898, 8.777, 9.121], [8.972, 5.569, 9.422], [8.655, 2.882, 7.278], [9.793, 3.786, 14.237], [4.562, 7.222, 12.744], [3.411, 4.901, 12.582], [4.635, 1.236, 10.194], [7.493, 1.87, 12.928], [7.491, 9.409, 8.638], [9.236, 10.458, 5.551], [0.541, 7.594, 8.069], [0.52, 0.904, 10.485], [6.641, 9.567, 5.522], [3.904, 3.24, 8.73], [10.012, 4.357, 9.1], [6.757, 10.071, 9.916], [6.643, 8.289, 7.837], [3.357, 6.33, 9.878], [7.601, 4.727, 11.869], [0.194, 0.75, 12.056], [7.672, 0.173, 7.629], [9.785, 8.102, 12.664], [0.144, 10.117, 7.836], [0.609, 8.67, 5.667], [5.844, 3.1, 6.966], [0.024, 8.908, 8.917], [0.727, 7.261, 6.468], [7.322, 1.73, 5.442], [9.911, 6.621, 12.035], [1.977, 1.702, 10.351], [2.212, 5.231, 10.301], [1.306, 0.767, 5.911], [0.179, 10.134, 6.206], [3.751, 8.425, 11.922], [0.671, 2.4, 7.884], [10.01, 7.735, 15.037], [3.73, 6.478, 6.735], [7.495, 7.1, 5.708], [6.362, 1.032, 12.143], [7.357, 3.101, 6.349], [9.85, 8.945, 20.337], [9.858, 1.754, 20.362], [7.027, 7.182, 23.643], [1.024, 3.788, 20.102], [9.947, 5.551, 20.35], [8.174, 1.933, 24.07], [5.502, 3.092, 16.081], [8.501, 3.684, 22.258], [2.025, 5.554, 20.135], [7.52, 7.045, 18.196], [2.924, 5.429, 24.068], [0.527, 3.68, 22.065], [0.488, 8.932, 24.023], [0.718, 0.115, 19.945], [8.798, 1.992, 18.609], [8.176, 8.931, 24.071], [6.088, 3.666, 19.921], [5.775, 3.685, 22.058], [3.4, 8.954, 18.862], [3.259, 1.863, 18.607], [0.843, 7.244, 19.97], [7.027, 3.683, 23.644], [2.93, 8.936, 24.067], [5.734, 8.934, 24.012], [4.366, 8.935, 22.537], [10.271, 9.915, 14.106], [9.618, 8.933, 22.548], [2.929, 1.933, 24.066], [2.16, 10.519, 18.512], [3.246, 3.683, 22.25], [6.788, 5.155, 15.805], [9.652, 5.242, 16.727], [0.876, 1.698, 14.395], [3.25, 7.183, 22.258], [9.93, 0.061, 18.216], [4.366, 1.935, 22.537], [7.03, 0.182, 23.644], [0.485, 1.934, 24.025], [9.618, 1.934, 22.55], [1.78, 3.681, 23.647], [5.955, 0.276, 19.924], [1.909, 1.92, 20.126], [8.499, 7.186, 22.252], [5.729, 5.434, 24.015], [1.78, 7.183, 23.648], [5.776, 7.181, 22.056], [0.528, 7.186, 22.064], [4.667, 5.462, 20.306], [3.249, 0.186, 22.25], [2.27, 3.77, 18.446], [7.228, 5.354, 20.084], [1.784, 0.182, 23.649], [4.818, 7.314, 18.383], [8.739, 5.413, 18.663], [4.647, 0.176, 18.38], [7.348, 0.509, 18.026], [4.668, 3.561, 18.557], [0.482, 5.437, 24.016], [7.662, 3.697, 18.153], [8.172, 5.436, 24.067], [4.363, 5.432, 22.539], [3.553, 5.437, 18.573], [5.734, 1.936, 24.011], [1.953, 8.9, 20.35], [6.281, 0.79, 15.885], [2.986, 8.36, 14.845], [4.615, 1.856, 20.411], [8.502, 0.183, 22.258], [0.528, 0.182, 22.068], [5.777, 0.182, 22.058], [8.531, 8.925, 18.522], [9.614, 5.436, 22.543], [0.663, 0.606, 16.092], [-0.328, 3.651, 18.674], [2.297, 6.516, 14.716], [10.016, 8.544, 13.966], [-0.465, 7.4, 18.308], [8.546, 3.943, 15.727], [1.81, 5.446, 16.686], [2.786, 9.083, 13.011], [4.657, 5.329, 16.667], [6.881, 10.468, 16.819], [7.201, 1.943, 20.04], [6.967, 2.492, 14.366], [0.839, 3.585, 16.932], [8.693, 5.69, 12.574], [4.675, 8.271, 15.716], [7.205, 9.146, 16.72], [1.803, 4.098, 14.834], [6.118, 7.131, 19.992], [2.215, 7.32, 18.319], [9.583, 2.259, 16.606], [7.156, 9.054, 19.894], [5.969, 7.162, 16.675], [1.933, 1.877, 16.887], [4.647, 9.005, 20.429], [1.652, 9.107, 16.073], [0.591, 7.17, 16.598], [2.062, 5.347, 15.344], [6.208, 2.097, 15.471], [5.638, 4.5, 16.17], [9.964, 0.412, 13.144]]}, "run_times": ["melt and quench of 2 cells with the learned potential PET-MAD, 64 runs (174 atoms): 3,039 to 5,379 s each on 4 vCPUs (AMD EPYC).", "r²SCAN relaxation, 127 runs (174 atoms): 98 to 826 s each on 16 vCPUs (AMD EPYC, Intel Xeon).", "HSE06 single point, 4 runs (174 atoms): 584 to 919 s each on 16 vCPUs (AMD EPYC, Intel Xeon)."]}